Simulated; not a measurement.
{"step": "CH3C(CH)CH3* → CH3C(C)CH3* + H*", "face": "Ru(0001)", "about": "Part of a network of reactions for the thermal atomic layer deposition of Ru on itself. The slab was cut from the crystal at rev-vdW-DF2's lattice (a = 2.711, c = 4.276 Å), and is 6.4 Å thick, with its lowest 50% of atoms held. In rev-vdW-DF2's tests of this slab with Cl, CO and an adatom, a finer k-mesh than the energies' moved an energy of adsorption by up to 0.01 eV (0.5%), a wider cell (where the site was the same) by 0.01 eV (0.6%), and more held layers by 0.07 eV (3.3%), where the percentages are of those energies' mean size.", "method": "Plane-wave PAW DFT in our DFT code. rev-vdW-DF2 made the structures and vibrations, from starts that learned potentials proposed, and r²SCAN+rVV10, optB88-vdW and RPBE are single points on those structures. optB88-vdW is close kin to rev-vdW-DF2, so their agreement shows little, and RPBE has no dispersion, so it binds large fragments too weakly. A star marks what is adsorbed. Each fragment is alone in its cell on a clean face, where a film that grows is crowded and rough. Energies are electronic, with no zero-point energy unless they say so. The slab is Ru64, with its lowest 32 atoms held, in a cell of 1.02 nm² by 22.5 Å, with a dipole correction. Its k-mesh is 2×2 shifted for structures and 3×3 shifted for energies, which are extrapolated from a Gaussian smearing of 0.2 eV. Each energy had a search for lower electronic states. rev-vdW-DF2's also tested for a magnet, and the other methods have spin only where it found one. Wavenumbers are with the slab held still, so by the reduced mass the stretch of a bond to one of its atoms is too low, by up to about half where that atom is much the lighter. Reactants and products are each at their lowest found, and apart, from runs that aren't among those timed here. Atoms count as bonded within 1.22 times the sum of their covalent radii plus 0.1 Å, and hollows of different stacking aren't told apart.", "search": "The learned potential PET-MAD began 18 scans and 40 guesses with the bonds half made, and refined the lowest, which it also tried at 24 other places. Another learned potential climbed from 32 copies of the lowest tops. DFT tried 2 of the lowest paths, and a lower one may exist. Moves between sites and conformers are taken to be faster than the step. One calculator jumped between all these structures, which is the likely cause of any warning on its trajectory's energy.", "known_errors": ["Against 15 barriers of small molecules on Ru, Rh, Ir and NiAl, derived from measurements (three are those of functionals that match molecular beams, one of them RPBE), the mean absolute error was 0.41 eV (46% of the mean size) in rev-vdW-DF2, 0.50 (55%) in r²SCAN+rVV10, 0.35 (39%) in optB88-vdW and 0.16 (18%) in RPBE. On average rev-vdW-DF2 put the 7 from the gas 0.56 eV (77%) too low, the 5 splittings on the surface 0.29 eV (31%) too low and the 3 recombinations 0.28 eV (22%) too high. In rev-vdW-DF2, 29 differences between them of over 0.2 eV (0.87 on average) were 58% off, and 86% had the right sign. So rev-vdW-DF2 missed our pass mark (0.2 eV and 25%, with differences under 50% off and 85% right in sign). RPBE met it. Trends between faces are barely tested. No measured case had a halogen, a precursor or a large ligand, or was on Mo or a silicide.", "A random 162 steps were searched again on PET-MAD alone, about three times as hard and from another seed. In rev-vdW-DF2 its top was over 0.1 eV lower (about 14% of a typical barrier) in 24, and that much higher in 11. Only 10 of the lower ones were converged saddles that lead to the products, and those were at most 0.5 eV lower.", "As a test of the program alone, VASP made r²SCAN+rVV10 single points on the same structures for 1099 steps of smaller fragments without spin. Its barriers differed from our DFT code's by a mean 0.004 eV (0.6% of their mean size), and by at most 0.03."], "outcome": "The top is a saddle that was converged on DFT's forces, with a negative curvature along its mode. DFT relaxations from its two sides gave the structures before and after it. Those could stop at 0.05 eV/Å, so either may be a shelf and no true minimum.", "top_above_the_reactants_eV": {"rev-vdW-DF2": 0.11, "r²SCAN+rVV10": 0.11, "optB88-vdW": 0.12, "RPBE": 0.09, "range": "0.03 eV, 28% of their mean size (0.01 eV without RPBE)"}, "reaction_energy_eV": {"rev-vdW-DF2": -0.51, "r²SCAN+rVV10": -0.55, "optB88-vdW": -0.5, "RPBE": -0.53, "range": "0.05 eV, 10% of their mean size (0.05 eV without RPBE)", "signs": "agree"}, "rates": {"about": "By transition-state theory, at kT/h over the highest in free energy of the top and the two sides, with no tunnelling, diffusion or count of equivalent paths. Where two fragments meet, a constant is per site, and is to be multiplied by both coverages. The adsorbate's atoms vibrate harmonically on a rigid slab, with imaginary modes and those under 50 cm⁻¹ raised to that, which understates the entropy of what is loosely bound.", "°C": [200, 300, 400], "forward": {"rev-vdW-DF2_zero_point_change_to_the_top_eV": -0.09, "rev-vdW-DF2_prefactor_over_the_top_at_300_°C_per_s": "1.2e+13", "log10_rate_constant_per_s": {"rev-vdW-DF2": [12.7, 12.9, 13.0], "r²SCAN+rVV10": [12.7, 12.8, 12.9], "optB88-vdW": [12.6, 12.8, 12.9], "RPBE": [12.9, 13.0, 13.1], "range": [0.3, 0.2, 0.2], "range_without_RPBE": [0.1, 0.1, 0.1]}}, "backward": {"rev-vdW-DF2_zero_point_change_to_the_top_eV": -0.01, "rev-vdW-DF2_prefactor_over_the_top_at_300_°C_per_s": "8.4e+12", "log10_rate_constant_per_s": {"rev-vdW-DF2": [6.4, 7.6, 8.4], "r²SCAN+rVV10": [6.0, 7.2, 8.1], "optB88-vdW": [6.3, 7.5, 8.4], "RPBE": [6.3, 7.5, 8.4], "range": [0.4, 0.4, 0.3], "range_without_RPBE": [0.4, 0.4, 0.3]}}}, "in_rev-vdW-DF2": {"apart": {"CH3C(CH)CH3*": "C to 3 Ru; H to 1 Ru; C to 1 Ru", "CH3C(C)CH3*": "C to 3 Ru; C to 1 Ru", "H*": "H to 3 Ru"}, "along_the_path": {"before": {"eV_against_the_top_on_the_structures_mesh": -0.12, "parting_C1–H2_Å": 1.2, "bonded": "C to 3 Ru; H to 1 Ru; C to 1 Ru"}, "top": {"eV_against_the_top_on_the_structures_mesh": 0.0, "parting_C1–H2_Å": 1.53, "bonded": "C to 3 Ru; H to 1 Ru; C to 1 Ru"}, "after": {"eV_against_the_top_on_the_structures_mesh": -0.6, "parting_C1–H2_Å": 3.13, "bonded": "C to 3 Ru; H to 3 Ru; C to 1 Ru"}}, "at_the_top": {"bonds_to_the_slab_Å": {"C1–Ru(s)": [2.03, 2.06, 2.1], "H2–Ru(s)": [1.67], "C3–Ru(s)": [2.3]}, "own_bonds_Å": {"C1–C3": 1.42, "C3–C4": 1.51, "C3–C8": 1.51}, "bader_charge_e": -0.46, "bader_charges_e": {"C1": -0.46, "C3": -0.06, "C4": 0.02, "C8": 0.03}, "work_function_eV": {"clean": 5.3, "with_it": 4.68}, "d_band_centre_of_the_bonded_atoms_when_clean_eV": -1.46, "largest_move_of_a_slab_atom_Å": 0.1, "wavenumbers_cm-1": "745i 90 116 141 216 231 248 281 363 416 494 541 595 820 915 954 1012 1031 1159 1318 1336 1356 1385 1407 1412 1435 1833 2843 2889 2912 2947 2990 2992", "structure_Å": "C1 0.00 0.00 1.36; H2 -0.08 1.48 1.73; C3 0.91 -0.59 2.28; C4 1.86 0.27 3.09; H5 2.10 1.22 2.58; H6 2.80 -0.27 3.28; H7 1.41 0.51 4.07; C8 0.58 -1.90 2.95; H9 1.48 -2.50 3.14; H10 -0.13 -2.51 2.36; H11 0.09 -1.71 3.93; Ru(s) -1.36 -0.80 0.08; Ru(s) 1.44 -0.80 0.05; Ru(s) 0.05 1.61 0.07"}}, "run_times": ["a search for a fragment's poses with the learned potential PET-MAD (75 atoms): 184 s on 16 vCPUs (AMD EPYC).", "a search for a step's saddles with the learned potential PET-MAD (75 atoms): 464 s on 16 vCPUs (AMD EPYC).", "rev-vdW-DF2 search for a saddle and its ends in our DFT code, with the learned potential PET-MAD choosing the steps (75 atoms): 359 s on 16 vCPUs (AMD EPYC).", "rev-vdW-DF2 relaxation of a slab in our DFT code (64 atoms): 29 s on 16 vCPUs (AMD EPYC).", "rev-vdW-DF2 single point on a slab in our DFT code, with a search for lower electronic states, 3 runs (64 to 75 atoms): 16 to 310 s each on 16 vCPUs (AMD EPYC).", "r²SCAN+rVV10 single point on a slab in our DFT code, with a search for lower electronic states, 2 runs (64 to 75 atoms): 115 to 130 s each on 16 vCPUs (AMD EPYC).", "optB88-vdW single point on a slab in our DFT code, with a search for lower electronic states, 2 runs (64 to 75 atoms): 32 to 67 s each on 16 vCPUs (AMD EPYC).", "RPBE single point on a slab in our DFT code, with a search for lower electronic states, 2 runs (64 to 75 atoms): 24 to 35 s each on 16 vCPUs (AMD EPYC).", "searches for saddles and their ends with a learned potential, and not DFT (75 atoms): 19 s on one shared H100.", "rev-vdW-DF2 force constants of an adsorbate by finite differences in our DFT code, 2 runs (75 atoms): 324 to 391 s each on 16 vCPUs (AMD EPYC)."]}